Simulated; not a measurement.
{"formula": "Ti4O7", "space_group": "P-1", "property": "relaxed structure and ground state", "method": {"name": "BEEF-vdW", "program": "VASP 6.6.1", "in_general": "The crystal is relaxed with density functional theory in VASP, a plane-wave PAW code, using BEEF-vdW, a nonlocal van der Waals functional that was trained on molecules, solids and surfaces, with spin. DFT starts from a learned potential's guess (PET-MAD or PET-OMat) where that lies near the starting structure, and from the starting structure too where the guess goes far. A few collinear magnetic orders are tried wherever a moment survives, and the relaxation keeps the starting symmetry unless such an order lowers it. All this is at 0 K, for perfectly ordered crystals, without zero-point energy, spin–orbit coupling or a Hubbard U. VASP gives the energies, forces and stresses, and our own optimiser moves the atoms and the cell, with the stress corrected for the finite cutoff.", "caveats": ["The ground state's runs didn't search the filling of the open d or f shell, so a state of lower energy, perhaps with a gap, may have been missed."]}, "structure": {"cell": {"a": 5.645, "b": 6.984, "c": 7.182, "alpha": 64.23, "beta": 71.18, "gamma": 75.03}, "sites": [["Ti", "2i", 0.181, 0.1005, 0.2609], ["Ti", "2i", 0.1912, 0.0996, 0.7602], ["Ti", "2i", 0.2806, 0.6255, 0.5903], ["Ti", "2i", 0.2862, 0.6307, 0.0857], ["O", "2i", 0.0275, 0.1708, 0.5201], ["O", "2i", 0.0869, 0.3833, 0.7619], ["O", "2i", 0.1716, 0.7771, 0.7995], ["O", "2i", 0.2051, 0.9469, 0.0658], ["O", "2i", 0.3541, 0.3359, 0.0871], ["O", "2i", 0.3949, 0.532, 0.3458], ["O", "2i", 0.4648, 0.8973, 0.3687]], "relaxed_in": "BEEF-vdW", "starting_structure": "a measured one from the Crystallography Open Database", "before_relaxation": {"space_group": "P-1", "cell": {"a": 5.594, "b": 6.913, "c": 7.13, "alpha": 64.09, "beta": 70.98, "gamma": 75.32}, "sites": [["Ti", "2i", 0.1813, 0.0987, 0.2582], ["Ti", "2i", 0.1875, 0.1005, 0.7573], ["Ti", "2i", 0.2826, 0.6281, 0.5915], ["Ti", "2i", 0.2828, 0.6319, 0.0892], ["O", "2i", 0.0271, 0.1692, 0.5218], ["O", "2i", 0.0862, 0.3862, 0.7631], ["O", "2i", 0.1762, 0.7792, 0.8001], ["O", "2i", 0.2091, 0.9468, 0.0622], ["O", "2i", 0.3536, 0.3404, 0.083], ["O", "2i", 0.3915, 0.5318, 0.3456], ["O", "2i", 0.4602, 0.8956, 0.373]]}}, "values": {"volume_Å3_per_atom": 10.87, "density_g_per_cm3": 4.22, "formation_energy_eV_per_atom": -2.979, "band_gap_eV": 0.0, "magnetic_order": "antiferromagnetic", "net_spin_moment_μB_per_formula_unit": 0.0, "largest_atomic_spin_moment_μB": 0.38}, "measured": ["Measured at an unlisted temperature: a = 5.594 Å, b = 6.913 Å, c = 7.130 Å, α = 64.09°, β = 70.98° and γ = 75.32° (Hodeau and Marezio, Journal of Solid State Chemistry, 1979; COD 1008049). The relaxed volume is 2.8% larger. In the measured cell, the relaxed fractional coordinates put every atom within 0.04 Å of its measured place."], "notes_on_the_results": {"notes": ["Relaxed Ti₄O₇: space group P-1, 22 atoms in the primitive cell, 10.87 Å³ per atom, 4.22 g/cm³", "Neighbours: Ti1, Ti2, Ti3 and Ti4 have 6 O at 1.86 to 2.21 Å [TiO₆ octahedron, uneven bonds, angles 76 to 105°]. O1, O3 and O4 have 4 Ti at 2.00 to 2.21 Å. O2, O5 and O6 have 3 Ti at 1.86 to 2.04 Å. O7 has 3 Ti (1 at 1.86, 1 at 1.96 and 1 at 2.13 Å). The shortest Ti–Ti distance is 2.88 Å.", "Formation energy: −2.979 eV per atom, from hcp Ti (space group P6_3/mmc) and O₂ molecules.", "Magnetism: undecided, since the lowest states are too close to rank with confidence. One has a net moment of 1.1 μB per formula unit, and the results here are for another, which is antiferromagnetic, with no net moment. Spins are parallel out to 3.00 Å, and opposed in all of the Ti1–Ti3 pairs at 3.16 Å and in all of the Ti1–Ti1 pairs at 3.27 Å. The moments within atomic spheres, whose radii are about 0.4 of each atom's shortest bond and so grow with it, are Ti1 ±0.20, Ti2 ±0.09, Ti3 ±0.34, Ti4 ±0.38 μB.", "This is the lowest state found from eight collinear starts. On the structure relaxed from parallel spins, rougher runs with fewer k-points give the states these energies in meV per magnetic atom, by the share of pairs that are opposed: this order (all of Ti1–Ti3 at 3.16 Å, none of Ti1–Ti4 at 3.80 Å and all at 3.83 Å), −3.3; parallel (0.3 μB on only 2/3 of the Ti), 0; parallel (0.3 μB on only 1/3 of the Ti), +6.6. With each relaxed and with the full k-points, this state lies 4.7 meV per magnetic atom below parallel spins. The list leaves out the state without moments, which lies at +19.3. The atoms that count as magnetic here are 3/4 of the Ti.", "Band gap (BEEF-vdW): none, so it is a metal. The density of states at the Fermi level, averaged over about 0.1 eV, is 0.36 per eV per atom."]}, "run_times": {"this_calculation": ["The learned potential PET-MAD, first guess at the structure, which DFT may not use (22 atoms): 12 s on 4 vCPUs (AMD EPYC).", "VASP, BEEF-vdW single point, 13 runs: from 2.3 min (22 atoms, 60 k-points, light settings) to 88 min (44 atoms, 120 k-points, spin-polarised) on 32 vCPUs, summing to 2.9 h.", "The learned potential PET-OMat, finite-difference Hessian to precondition DFT's relaxation, 2 runs: 12 s (22 atoms) and 17 s (44 atoms) on 4 vCPUs (AMD EPYC).", "VASP, BEEF-vdW relaxation, 2 runs (spin-polarised): 51 min (22 atoms, 96 k-points, 5 steps) and 2.2 h (44 atoms, 48 k-points, 4 steps) on 32 vCPUs (AMD EPYC).", "VASP, BEEF-vdW single point with band energies (44 atoms, 120 k-points, bands at 124 k-points, spin-polarised): 3.7 h on 32 vCPUs (AMD EPYC).", "Together these used 308 vCPU-hours."]}}